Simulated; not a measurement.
{"formula": "Y2Sc2C", "space_group": "P-3m1", "property": "plasma frequency and Fermi velocity", "method": {"name": "r²SCAN", "program": "The DFT code and BoltzTraP2 26.3.1", "known_error": "In our tests on 28 metals, its plasma frequencies missed the measured ones by 13% in the median and were mostly too high, most of all in the magnets Fe and FeSn, at 1.7 and 2.6 times the measured."}, "notes": ["BoltzTraP2 interpolated the bands from 286 irreducible k-points. The sums over the Fermi surface are at 300 K, without spin–orbit coupling. The plasma frequency is Drude's, unscreened. All electrons are taken to have one mean free path λ, which isn't calculated. Correlations that make electrons heavier are left out.", "These are the figures of the magnetic order that is given, and can change much with that order.", "The remaining notes are on the crystal's structure and ground state.", "r²SCAN can give a metal moments that are too large, or that the real one lacks, and can choose the wrong order."], "caution": "The crystal's structure or ground state is in some doubt; see the notes after the results.", "structure": {"cell": {"a": 3.422, "c": 11.693}, "sites": [["Y", "2d", "1/3", "2/3", 0.3755], ["Sc", "2d", "1/3", "2/3", 0.8967], ["C", "1a", 0, 0, 0]], "relaxed_in": "r²SCAN", "starting_structure": "a calculated one from the Open Quantum Materials Database"}, "values": {"plasma_frequency_eV": 1.17, "rms_fermi_velocity_1e5_m_per_s": 1.47, "resistivity_times_mean_free_path_1e-16_ohm_m2": 64.2, "lowest_plasma_frequency_eV": 0.48, "highest_plasma_frequency_eV": 1.4, "resistivity_times_mean_free_path_along_best_axis_1e-16_ohm_m2": 49.0, "resistivity_times_mean_free_path_along_worst_axis_1e-16_ohm_m2": 169}, "ground_state": {"method": "r²SCAN", "program": "dft", "energy_above_hull_meV_per_atom": 75, "magnetic_order": "antiferromagnetic", "kind_of_order_is_decided_in_this_method": false}, "notes_on_the_results": {"notes": ["The plasma frequency is 1.40 eV in the ab plane and 0.48 along c, with a root mean square of 1.17. On their own k-mesh, these sums have 0.58 states per eV and atom at the Fermi level.", "The resistivity times λ is 49.0 × 10⁻¹⁶ Ω m² in the ab plane and 169 along c, with a harmonic mean of 64.2.", "The remaining notes are on the crystal's structure and ground state.", "The magnetic order is undecided, since the lowest states are too close to rank with confidence."]}, "run_times": {"this_property": ["r²SCAN single point with band energies, 5 runs (10 atoms, 450 k-points, spin-polarised): from 15 s (bands at 110 k-points) to 40 s (bands at 320 k-points) on 16 vCPUs, summing to 2.5 min.", "BoltzTraP2, band interpolation and Boltzmann transport, 3 runs (10 atoms): from 6 s (16 bands, 48 irreducible k-points) to 8 s (18 bands, 286 irreducible k-points) on 4 vCPUs (AMD EPYC), summing to 21 s.", "Together these used 41 vCPU-minutes."]}}